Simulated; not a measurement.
{"formula": "ZnIn4Ga", "space_group": "I422", "property": "surface energy and work function", "of": {"face": "(1 0 0)", "termination": "half a plane of ZnGa, with 2 In at 1.09 Å beneath it as cut"}, "method": {"name": "r²SCAN on a slab", "program": "dft"}, "notes": ["The cut leaves half of one plane on each side, and a face that ends in a whole plane can have very different values.", "The cut breaks 15.3 In–In (3.09 to 3.54 Å), 10.2 In–Ga (3.00 Å) and 10.2 Zn–In (3.00 Å) bonds per nm², for the two new faces together.", "The slab is bare and stoichiometric. A learned potential (PET-OMat) chose its cut and starting positions, from which r²SCAN relaxed it."], "caution": "Some of these results are doubtful; see the notes after them.", "structure": {"cell": {"a": 7.047, "c": 5.557}, "sites": [["Zn", "2a", 0, 0, 0], ["In", "8j", 0.1552, 0.6552, 0.25], ["Ga", "2b", 0, 0, 0.5]], "relaxed_in": "r²SCAN", "starting_structure": "a calculated one from the Alexandria database", "slab": {"atoms": 48, "thickness_A": 14.1, "surface_cell": {"a": 5.56, "b": 14.09, "gamma": 90.0}}}, "values": {"surface_energy_J_per_m2": null, "work_function_eV": null}, "ground_state": {"method": "r²SCAN", "program": "dft", "energy_above_hull_meV_per_atom": 59, "magnetic_order": "none"}, "notes_on_the_results": {"notes": ["More than 3.5 Å below the face, neighbouring atoms move 0.5 Å against each other as the slab relaxes, so it may no longer be a piece of this crystal. So its figures are unreliable, and none is given as a value."], "on_the_method": {"known_error": "None applies, since it gives no value."}}, "run_times": {"this_property": ["The learned potential PET-OMat, first guess at the structure, which DFT may not use (6 atoms): 13 s on 4 vCPUs (AMD EPYC).", "The learned potential PET-OMat, screening and relaxations of candidate slabs, 3 runs (at most 112 atoms): from 54 s (1 face) to 4.8 min (13 faces) on 16 vCPUs (AMD EPYC), summing to 6.6 min.", "r²SCAN relaxation in a fixed cell, 8 runs (cell with vacuum): from 59 s (18 atoms, 49 k-points, 4 steps) to 4.8 min (48 atoms, 30 k-points, 6 steps) on 16 vCPUs, summing to 18 min.", "r²SCAN single point, 13 runs: from 55 s (18 atoms, 100 k-points, cell with vacuum) to 3.7 min (48 atoms, 50 k-points, cell with vacuum) on 16 vCPUs, summing to 25 min.", "r²SCAN single point, 3 runs (6 atoms): from 1.8 min (1,400 k-points) to 2.8 min (1,520 k-points) on 4 vCPUs (Intel Xeon), summing to 6.4 min.", "Together these used 14 vCPU-hours.", "These runs were for 8 cuts of its faces together."]}}